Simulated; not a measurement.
{"formula": "Eu2Ni2Al3", "space_group": "C2/m", "property": "magnetic ground state among collinear orders", "method": {"name": "r²SCAN", "program": "dft", "known_error": "On compounds whose moments are Eu's in our tests, it told rightly whether a magnet has a net moment or is an antiferromagnet in 40 of 65, gave a net moment to 25 of the 51 antiferromagnets, and gave moments to all 6 that have no magnetic order. Its competing phases and elements may have used any of our builds. Put on one zero, their energies agreed within 0.13 meV per atom in nine of ten, but about one magnetic run in fifty ended in another state."}, "notes": ["The moments are spins alone, and a site's is that within a sphere whose radius is about 0.4 of its atom's shortest bond.", "The polarisation is averaged over about 0.1 eV.", "Eu's filled 4f levels lie too high, and can add states of one spin at the Fermi level, so the polarisation may be far too large.", "r²SCAN puts Eu's filled 4f levels too high, which narrows the gap of a compound of divalent Eu or closes it, and its volume can be 5% too small.", "r²SCAN can choose the wrong magnetic order in a metal."], "caution": "Some of these results are doubtful; see the notes after them.", "structure": {"cell": {"a": 10.802, "b": 4.067, "c": 7.203, "beta": 121.01}, "sites": [["Eu", "4i", 0.3626, 0, 0.2279], ["Ni", "4i", 0.3799, 0, 0.7944], ["Al", "2a", 0, 0, 0], ["Al", "4i", 0.1561, 0, 0.4355]], "relaxed_in": "r²SCAN", "starting_structure": "a calculated one from the Alexandria database"}, "values": {"magnetic_order": "ferromagnetic", "kind_of_order_is_decided_in_this_method": true, "net_moment_μB_per_formula_unit": 14.45, "magnetisation_T": 1.24, "site_moments_μB": {"Eu": 6.76}, "spin_polarisation_at_fermi_level_percent": 33, "list_of_orders": [{"order": "parallel spins", "energy_meV_per_magnetic_atom": 0}, {"order": "spins opposed in all of the Eu–Eu pairs at 3.49 Å, none at 3.55 Å, all at 5.44 Å and 1/3 at 6.76 Å", "energy_meV_per_magnetic_atom": 12.4}, {"order": "spins opposed in all of the Eu–Eu pairs at 3.49 Å, none at 3.55 Å, none at 5.44 Å and none at 6.76 Å", "energy_meV_per_magnetic_atom": 13.9}, {"order": "spins opposed in none of the Eu–Eu pairs at 3.49 Å, none at 3.55 Å, all at 5.44 Å and 1/3 at 6.76 Å", "energy_meV_per_magnetic_atom": 14.1}]}, "ground_state": {"method": "r²SCAN", "program": "dft", "energy_above_hull_meV_per_atom": 41}, "notes_on_the_results": {"notes": ["By their coarse meshes of k-points, the list's energies can be several meV off.", "This is the lowest state found from 13 collinear starts. The list's distances and energies, per Eu, are from rougher runs with fewer k-points, on the structure relaxed from parallel spins. With the two compared states relaxed and with the full k-points, the best other state lies 12.8 meV per Eu higher. The list leaves out further states, from +21 up."]}}